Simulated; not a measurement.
{"formula": "K4La3PrS8", "space_group": "R-3m", "property": "relaxed structure and formation energy", "method": {"name": "r²SCAN+rVV10", "program": "our DFT code"}, "notes": ["A learned potential took the relaxation's first steps, and DFT finished it. No distortion of lower symmetry was looked for, except any that an order of spins or orbitals brings, so the crystal may be unstable against one.", "The hull is built from a list of measured and predicted phases of these elements, in the same method. Most of those were relaxed by a learned potential and then loosely by DFT, which in a few left the potential's cell as it was.", "A label such as K1 counts that element's sites, in the structure's order.", "The formation energy is relative to bcc K, double hcp La, double hcp Pr and orthorhombic S₈.", "Our list of phases has no other structure of this formula, so none was compared.", "Pr is calculated as trivalent, with its 4f electrons held in the core, so their moment and levels are left out. Its PAW file is pslibrary's, regenerated with an added f projector that was set by agreement with VASP.", "Holding 4f in the core leaves false steps in formation energy from one lanthanide to the next. The energy above the hull mostly cancels these steps. A frozen 4f shell overstates the lanthanides' contraction. In our r²SCAN tests against measured cells, insulators' volumes were typically 2% too large with Pr or Nd and 1 to 2% too small with Dy to Tm, against 0.5% too large with Y, La or Lu.", "The gap in r²SCAN+rVV10 is usually too narrow, but the 4f levels that are left out, above all Pr's and Tb's, can really lie inside a wide gap, and make the real one narrower still."], "caution": "Some of these results are doubtful; see the notes after them.", "values": {"formation_energy_eV_per_atom": -2.187, "energy_above_hull_meV_per_atom": 0, "band_gap_eV": 2.82, "density_g_per_cm3": 3.54, "volume_Å3_per_atom": 28.49, "magnetic_order_without_4f_moments": "none", "dimensions_of_bonding": 3, "is_polar": false, "nearest_neighbours_Å": {"Pr–S": 2.89, "La–S": 2.9, "K–S": 3.22}, "neighbours": {"K1": "6 S at 3.24 Å [KS₆ octahedron, angles 83 to 97°]", "K2": "6 S (4 at 3.22 and 2 at 3.23 Å) [KS₆ octahedron, angles 82 to 98°]", "La": "6 S (2 at 2.90 and 4 at 2.91 Å) [LaS₆ octahedron, angles 85 to 95°]", "Pr": "6 S at 2.89 Å [PrS₆ octahedron, angles 86 to 94°]", "S1": "3 La at 2.90 Å and 3 K at 3.23 Å", "S2": "1 Pr at 2.89 Å, 2 La at 2.91 Å and 3 K (2 at 3.22 and 1 at 3.24 Å)"}, "lowest_mixture_of_other_formulas": [{"formula": "KLaS2", "space_group": "R-3m", "share_of_atoms": 0.75, "formation_energy_eV_per_atom": -2.205, "structure_is_from": "the Materials Project"}, {"formula": "KPrS2", "space_group": "R-3m", "share_of_atoms": 0.25, "formation_energy_eV_per_atom": -2.134, "structure_is_from": "the Materials Project"}], "energy_above_that_mixture_meV_per_atom": 0}, "structure": {"cell": {"a": 8.511, "c": 21.794}, "sites": [["K", "3a", 0, 0, 0], ["K", "9e", 0.5, 0, 0], ["La", "9d", 0.5, 0, 0.5], ["Pr", "3b", 0, 0, 0.5], ["S", "6c", 0, 0, 0.2374], ["S", "18h", 0.1657, 0.8343, 0.5707]], "relaxed_in": "r²SCAN+rVV10", "before_relaxation": {"source": "a calculated one from the Alexandria database", "space_group": "R-3m", "cell": {"a": 8.56, "c": 22.128}, "sites": [["K", "3a", 0, 0, 0], ["K", "9e", 0.5, 0, 0], ["La", "9d", 0.5, 0, 0.5], ["Pr", "3b", 0, 0, 0.5], ["S", "6c", 0, 0, 0.236], ["S", "18h", 0.1658, 0.8342, 0.5693]]}}, "notes_on_the_results": {"notes": ["Through its 6 S, La shares edges with 4 La and 2 Pr. Through its 6 S, Pr shares edges with 6 La. That count leaves out K.", "No moments survive from a start with parallel spins.", "Whether the band gap is direct is left open, since the calculated cell is nearly 4 copies of a smaller one, whose bands it folds together."], "on_the_method": {"known_error": "On compounds with a large volume per atom in our tests, it missed measured formation enthalpies by 0.06 eV per atom and volumes by 1.7% on average. Its competing phases and elements may have used any of our builds. Put on one zero, their energies agreed within 0.13 meV per atom in nine of ten, but about one magnetic run in fifty ended in another state."}}, "run_times": {"relaxation_and_ground_state": ["The learned potential PET-OMat, first guess at the structure, which DFT may not use (16 atoms): 9 s on 4 vCPUs (Intel Xeon).", "Our DFT code, r²SCAN+rVV10 single point, 2 runs (16 atoms): 19 s (108 k-points) and 21 s (3×3×3 k-mesh, spin-polarised) on 4 vCPUs (Intel Xeon).", "Our DFT code, r²SCAN+rVV10 relaxation (16 atoms, 3×3×3 k-mesh, 5 steps): 10 s on 16 vCPUs (Intel Xeon).", "Our DFT code, r²SCAN+rVV10 single point with band energies (16 atoms, 3×3×3 k-mesh, bands at 35 k-points): 16 s on 16 vCPUs (Intel Xeon).", "Our DFT code, r²SCAN+rVV10 single point with band energies (16 atoms, 3×3×3 k-mesh, bands at 3 k-points): 22 s on 4 vCPUs (Intel Xeon).", "Together these used 12 vCPU-minutes."]}}